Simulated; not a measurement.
{"formula": "Ti7Ga2", "space_group": "P-3m1", "property": "Bader charges", "method": {"name": "r²SCAN, with Bader's analysis of the density", "program": "our DFT code", "known_error": "In our tests on over 100 crystals, our DFT code's and VASP's mean charges of an element differed by 0.01 e in the median, and by about 0.3 e at most, in perchlorates, where our DFT code's match a calculation with all the electrons."}, "notes": ["Sites are numbered by element in the order of the structure's list, and are given only where an element's atoms differ by 0.05 e or more.", "A Bader charge is not an oxidation state: in a salt it's usually smaller, and in an alloy it also counts how the atoms share the space.", "Our own script averages the atoms' charges, and gives any maximum of the density on a bond between two like atoms of a non-metal or metalloid to those atoms.", "Electrons between the atoms, as in an electride, count as an atom's unless the density has a maximum there."], "caution": "The crystal's structure or ground state is in some doubt; see the notes after the results.", "structure": {"cell": {"a": 4.51, "c": 8.432}, "sites": [["Ti", "1a", 0, 0, 0], ["Ti", "2c", 0, 0, 0.3336], ["Ti", "2d", "1/3", "2/3", 0.182], ["Ti", "2d", "1/3", "2/3", 0.5273], ["Ga", "2d", "1/3", "2/3", 0.8519]], "relaxed_in": "r²SCAN", "starting_structure": "a calculated one from the Alexandria database"}, "values": {"mean_charges_e": {"Ti": 0.47, "Ga": -1.65}, "charges_of_unlike_sites_e": {"Ti1": 0.79, "Ti2": 0.6, "Ti3": 0.76, "Ti4": -0.1}, "mean_basin_volumes_Å3": {"Ti": 14.7, "Ga": 22.7}}, "ground_state": {"method": "r²SCAN", "program": "our DFT code", "energy_above_hull_meV_per_atom": 46, "magnetic_order": "ferrimagnetic", "kind_of_order_is_decided_in_this_method": false}, "notes_on_the_results": {"notes": ["The remaining notes are on the crystal's structure and ground state.", "The magnetic order is undecided, since the lowest states are too close to rank with confidence. DFT often gives a metal weak moments that the real one lacks, so this one's may not be real."]}, "run_times": {"this_property": ["Our DFT code, r²SCAN single point with Bader charges (9 atoms, 726 k-points, spin-polarised): 36 s on 16 vCPUs (AMD EPYC)."]}}